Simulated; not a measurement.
{"formula": "Ti3O3N2", "space_group": "Cm", "property": "effective masses", "method": {"name": "r²SCAN without spin–orbit coupling or phonons, as the bare bands' conductivity masses, averaged over each edge's carriers at 300 K", "program": "The DFT code and BoltzTraP2 26.3.1", "known_error": "In our tests against HSE06 with spin–orbit coupling, r²SCAN's mean masses were 8% off for the electrons of 12 semiconductors and 13% off for the holes of nine, which were mostly too light."}, "notes": ["A carrier's mass is the harmonic mean over directions.", "The distance to the next band is the least at one k-point, among the states within 0.1 eV of the edge.", "Coordinates of k are in the reciprocal axes of the conventional cell.", "The remaining notes are on the crystal's structure and ground state.", "The gap in r²SCAN is typically 20 to 30% too narrow, by our tests."], "caution": "The crystal's structure or ground state is in some doubt; see the notes after the results.", "structure": {"cell": {"a": 9.812, "b": 3.777, "c": 9.899, "beta": 90.57}, "sites": [["Ti", "2a", 0, 0, 0], ["Ti", "2a", 0.0079, 0, 0.3932], ["Ti", "2a", 0.0652, 0, 0.6951], ["Ti", "2a", 0.675, 0, 0.1936], ["Ti", "2a", 0.7204, 0, 0.4966], ["Ti", "2a", 0.73, 0, 0.8882], ["O", "2a", 0.1121, 0, 0.1842], ["O", "2a", 0.5503, 0, 0.0184], ["O", "2a", 0.6155, 0, 0.6898], ["O", "2a", 0.8186, 0, 0.3256], ["O", "2a", 0.909, 0, 0.8215], ["O", "2a", 0.9099, 0, 0.559], ["N", "2a", 0.1694, 0, 0.8663], ["N", "2a", 0.1708, 0, 0.5209], ["N", "2a", 0.5591, 0, 0.3649], ["N", "2a", 0.8192, 0, 0.0599]], "relaxed_in": "r²SCAN", "starting_structure": "a calculated one from the Alexandria database"}, "values": {"electron_mass_mₑ": 1.4, "electron_masses_by_direction_mₑ": {"along b": 0.56, "at 18° from [10−1]": 5.9, "at 18° from [101]": 6.7}, "electron_density_of_states_mass_mₑ": 3.3, "effective_density_of_conduction_states_at_300_K_per_cm3": 1.5e+20, "conduction_bottom_at": "zone-boundary point k = (1, 0, 0)", "distance_to_the_next_conduction_band_eV": 0.04, "hole_mass_mₑ": 1.6, "hole_masses_by_direction_mₑ": {"along b": 1.2, "at 4° from c": 1.3, "at 4° from the normal to the bc plane": 3.3}, "hole_density_of_states_mass_mₑ": 1.6, "effective_density_of_valence_states_at_300_K_per_cm3": 5.1e+19, "valence_top_at": "Γ", "distance_to_the_next_valence_band_eV": 0.33}, "ground_state": {"method": "r²SCAN", "program": "dft", "energy_above_hull_meV_per_atom": 36, "magnetic_order": "none"}, "notes_on_the_results": {"notes": ["The remaining notes are on the crystal's structure and ground state.", "Another structure of this formula, one from the Materials Project in space group Cm too but with its atoms arranged differently, lies 26 meV per atom below the crystal."]}, "run_times": {"this_property": ["r²SCAN single point with band energies, 5 runs (16 atoms, 48 k-points): from 10 s (bands at 91 k-points) to 27 s (bands at 293 k-points) on 16 vCPUs (AMD EPYC), summing to 94 s.", "r²SCAN single point with band energies (16 atoms, 48 k-points, bands at 1 k-point): 11 s on 4 vCPUs (AMD EPYC).", "BoltzTraP2, band interpolation and Boltzmann transport (16 atoms, 5 bands, 605 irreducible k-points): 12 s on 4 vCPUs (AMD EPYC).", "Together these used 27 vCPU-minutes."]}}